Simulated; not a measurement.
{"material": "amorphous Sn₅₇Ga₂₃Ge₂₀ oxide", "family": "amorphous oxide semiconductors", "design": {"base": "Sn", "second": "Ga", "second_percent": 23, "third": "Ge", "third_percent": 20, "fourth": null, "fourth_percent": 0}, "nominal_atomic_percent": {"Ga": 7.97, "Ge": 6.93, "O": 65.34, "Sn": 19.76}, "method": "One cell of this glass, which learned potentials quenched from the melt and DFT then relaxed. One cell's values scatter about the glass's. Springs kept the hot anions from pairing. So fast a quench leaves more disorder than a real glass has, and the composition may really crystallise or unmix. VASP then calculated the cells in r²SCAN+rVV10 at one k-point, without spin. A cell counts as relaxed if no force is over 0.15 eV/Å. A learned potential proposes how the ions follow a strain or a field, and directions in which it slides are pinned. That can leave one cell's modulus a fifth too high. The moduli are Voigt's averages, an upper bound. Neighbours are counted within 1.32 times the cation's usual distance to its three nearest anions, and their means are over the cations. The mean bond length averages each kind of bond's median. The formation energy is from the elements' crystals and molecules, whose runs had their own cutoff and k-meshes, with no correction. The electrons' responses are plain r²SCAN's. The spectrum is of independent electrons on a finer mesh, with the empty bands raised by HSE06's shift. Tauc's line is fitted where α is 30,000 to 200,000 per cm, and no gap is given where it ends well below the cells' lowest transitions. The index is at 633 nm, from ε∞ in a finite field, with that spectrum's dispersion.", "check_against_measurements": {"summary": "Against measurements on dense films and bulk glasses of oxides and oxynitrides, this method's mean error, and its root-mean-square error in a change, were: density 1% low and 5% (45 cases); Young's modulus 18% low and 21% (29 cases); index 1% high and 3% (34 cases); dielectric constant κ 3% low and 37% (76 cases); Tauc gap 13% low and 23% (31 cases, and 1 with no value). Over amorphous materials of all sorts, they were 1% high and 2% for 50 bond lengths, and 1% high and 13% for 53 coordination numbers. No formation energy or thermal conductivity was compared.", "properties": {"density": {"bar": "met", "least_change_taken_as_resolved": "12%"}, "Young's modulus": {"bar": "missed, with an error in a change of 21% (23% among films), against a bar of 11% and 64% for predicting no change", "least_change_taken_as_resolved": "26%"}, "refractive index": {"bar": "missed, with an error in a change of 4.1% among films, against a bar of 3.5% and 19% for predicting no change", "least_change_taken_as_resolved": "7%"}, "dielectric constant κ": {"bar": "missed, with an error in a change of 37% (45% among films), against a bar of 15% and 90% for predicting no change", "least_change_taken_as_resolved": "57%"}, "mean bond length": {"bar": "missed, with an error in a change of 2.7% among films, against a bar of 2% and 22% for predicting no change", "least_change_taken_as_resolved": "4%"}, "mean coordination number": {"bar": "missed, with an error in a change of 13% (15% among films), against a bar of 10% and 69% for predicting no change", "least_change_taken_as_resolved": "17%"}}}, "atoms_in_the_cell": {"Ga": 8, "Ge": 7, "O": 66, "Sn": 20}, "density_g_per_cm3": 5.792, "youngs_modulus_gpa": 111.756, "mean_coordination": 5.371, "mean_bond_length_angstrom": 1.989, "formation_energy_ev_per_atom": -1.769, "bulk_modulus_gpa": 100.831, "shear_modulus_gpa": 42.484, "failures": [], "structure_from_the_learned_potential": {"cubic_cell_side_angstrom": 10.9, "positions_angstrom": {"Ga": [[9.017, 2.295, 9.194], [4.04, 6.937, 3.047], [6.195, 10.411, 5.302], [3.236, 4.4, 1.125], [6.014, 1.528, 8.214], [8.881, 4.807, 3.729], [1.242, 2.443, 10.234], [4.883, 3.156, 6.111]], "Ge": [[0.442, 5.839, 1.847], [4.748, 9.987, 8.435], [2.686, 1.049, 7.218], [6.846, 3.826, 10.353], [4.421, 1.564, 0.085], [6.686, 7.65, 7.635], [10.358, 6.268, 7.649]], "O": [[10.294, 9.802, 2.54], [5.433, 8.402, 0.298], [6.675, 6.41, 8.867], [9.863, 4.93, 1.904], [3.464, 6.154, 0.169], [10.633, 3.263, 9.341], [6.668, 2.532, 6.756], [5.909, 5.45, 4.433], [5.653, 7.772, 3.197], [4.232, 1.966, 7.453], [5.105, 8.33, 8.585], [7.663, 9.076, 7.811], [0.672, 7.272, 2.865], [1.697, 2.173, 8.176], [6.164, 5.166, 0.259], [8.002, 3.985, 5.212], [1.027, 5.296, 7.905], [2.919, 0.928, 5.411], [2.516, 7.68, 6.529], [3.243, 4.233, 5.862], [0.656, 6.469, 0.227], [10.62, 9.398, 8.583], [2.642, 2.683, 3.127], [4.299, 5.252, 2.391], [8.23, 2.877, 0.065], [8.848, 0.962, 1.958], [1.195, 9.161, 4.563], [9.871, 0.434, 4.771], [7.609, 3.866, 2.509], [1.072, 10.876, 6.803], [4.914, 10.407, 3.948], [0.925, 9.551, 0.516], [1.639, 7.817, 9.188], [5.168, 0.267, 9.646], [5.518, 7.607, 6.176], [3.316, 8.506, 2.294], [9.624, 4.801, 7.058], [5.461, 4.76, 6.924], [3.05, 10.31, 8.048], [10.815, 7.594, 6.557], [9.953, 0.719, 9.826], [3.064, 6.435, 4.511], [5.607, 2.604, 9.872], [7.782, 3.873, 8.839], [0.17, 1.987, 0.919], [2.752, 1.396, 10.571], [3.832, 6.009, 8.496], [1.747, 4.803, 2.322], [7.275, 9.791, 2.051], [5.11, 2.594, 4.269], [9.509, 2.137, 7.166], [1.923, 0.202, 3.028], [0.501, 5.307, 4.86], [9.17, 9.275, 10.782], [9.773, 3.063, 3.732], [2.133, 4.065, 10.526], [9.708, 6.824, 9.132], [4.612, 0.44, 1.54], [5.632, 10.691, 7.043], [7.695, 0.938, 8.799], [0.846, 2.601, 5.521], [4.562, 3.006, 1.282], [7.799, 6.619, 6.559], [7.361, 0.819, 4.569], [7.514, 9.146, 4.854], [8.698, 6.589, 3.828]], "Sn": [[6.99, 7.157, 4.612], [9.367, 2.881, 1.741], [8.528, 10.371, 3.422], [10.243, 0.027, 0.805], [8.778, 10.163, 8.975], [8.705, 2.097, 5.323], [1.175, 7.181, 4.96], [2.14, 5.857, 9.555], [7.455, 4.633, 7.024], [5.184, 6.747, 10.177], [4.008, 6.147, 6.442], [5.737, 4.057, 3.005], [10.789, 8.149, 10.227], [0.248, 3.342, 7.355], [3.814, 1.128, 3.434], [0.963, 0.419, 4.839], [1.417, 9.189, 2.483], [5.369, 9.401, 1.996], [1.378, 8.998, 7.527], [1.885, 3.975, 4.36]]}}, "structure_relaxed_by_dft": {"cubic_cell_side_angstrom": 10.883, "positions_angstrom": {"Ga": [[8.998, 2.3, 9.182], [4.028, 6.925, 3.032], [6.192, 10.404, 5.304], [3.235, 4.375, 1.129], [5.994, 1.537, 8.201], [8.916, 4.807, 3.735], [1.238, 2.427, 10.215], [4.859, 3.154, 6.099]], "Ge": [[0.435, 5.833, 1.84], [4.736, 9.97, 8.44], [2.666, 1.042, 7.213], [6.837, 3.825, 10.342], [4.424, 1.546, 0.077], [6.687, 7.634, 7.624], [10.315, 6.269, 7.626]], "O": [[10.277, 9.77, 2.527], [5.413, 8.396, 0.301], [6.678, 6.401, 8.872], [9.84, 4.922, 1.887], [3.459, 6.154, 0.182], [10.606, 3.284, 9.347], [6.645, 2.538, 6.739], [5.941, 5.427, 4.418], [5.646, 7.757, 3.196], [4.203, 1.972, 7.45], [5.098, 8.311, 8.574], [7.663, 9.067, 7.797], [0.671, 7.271, 2.851], [1.673, 2.157, 8.187], [6.157, 5.164, 0.28], [8.024, 3.962, 5.194], [1.017, 5.307, 7.894], [2.918, 0.92, 5.399], [2.508, 7.685, 6.52], [3.217, 4.236, 5.849], [0.636, 6.462, 0.218], [10.586, 9.382, 8.559], [2.623, 2.675, 3.122], [4.294, 5.231, 2.4], [8.211, 2.856, 0.071], [8.827, 0.959, 1.958], [1.202, 9.156, 4.54], [9.879, 0.419, 4.749], [7.623, 3.83, 2.522], [1.06, 10.852, 6.786], [4.912, 10.398, 3.947], [0.923, 9.541, 0.493], [1.623, 7.807, 9.177], [5.157, 0.264, 9.657], [5.516, 7.595, 6.161], [3.309, 8.495, 2.281], [9.601, 4.784, 7.048], [5.445, 4.772, 6.9], [3.029, 10.295, 8.067], [10.784, 7.592, 6.529], [9.957, 0.723, 9.809], [3.044, 6.437, 4.504], [5.587, 2.613, 9.852], [7.763, 3.871, 8.822], [0.176, 1.98, 0.927], [2.746, 1.377, 10.572], [3.816, 6.004, 8.488], [1.739, 4.794, 2.319], [7.276, 9.753, 2.046], [5.099, 2.587, 4.256], [9.504, 2.117, 7.161], [1.927, 0.204, 2.995], [0.462, 5.312, 4.821], [9.135, 9.267, 10.774], [9.826, 3.049, 3.714], [2.128, 4.057, 10.507], [9.669, 6.823, 9.119], [4.618, 0.428, 1.54], [5.614, 10.687, 7.046], [7.676, 0.936, 8.793], [0.838, 2.602, 5.533], [4.567, 2.98, 1.294], [7.802, 6.599, 6.548], [7.37, 0.829, 4.569], [7.519, 9.133, 4.854], [8.707, 6.596, 3.809]], "Sn": [[6.993, 7.147, 4.599], [9.36, 2.876, 1.735], [8.519, 10.352, 3.415], [10.227, 0.03, 0.805], [8.766, 10.16, 8.962], [8.75, 2.09, 5.298], [1.164, 7.179, 4.944], [2.133, 5.851, 9.55], [7.435, 4.608, 6.996], [5.181, 6.74, 10.171], [3.991, 6.154, 6.439], [5.746, 4.043, 2.991], [10.755, 8.139, 10.213], [0.246, 3.349, 7.365], [3.813, 1.131, 3.413], [0.981, 0.399, 4.82], [1.421, 9.179, 2.456], [5.365, 9.391, 2.002], [1.375, 8.987, 7.529], [1.854, 3.965, 4.353]]}}, "run_times": ["melt and quench on the learned potential PET-MAD-S 1.6 (with VASP's single points, to correct its pressure), 6 runs (101 atoms): 2,114 to 7,313 s each on 16 vCPUs (AMD EPYC, Intel Xeon).", "r²SCAN+rVV10 relaxation in VASP, 6 runs (101 atoms): 700 to 1,990 s each on 16 vCPUs (AMD EPYC).", "r²SCAN response to a field in VASP, 4 runs (101 atoms): 1,721 to 3,782 s each on 16 vCPUs (AMD EPYC, Intel Xeon).", "r²SCAN+rVV10 force constants in VASP, 4 runs (101 atoms): 1,434 to 1,814 s each on 16 vCPUs (AMD EPYC, Intel Xeon).", "r²SCAN+rVV10 elastic constants in VASP, 6 runs (101 atoms): 2,095 to 3,376 s each on 16 vCPUs (AMD EPYC, Intel Xeon).", "HSE06 levels in VASP, 4 runs (101 atoms): 278 to 444 s each on 16 vCPUs (AMD EPYC, Intel Xeon).", "r²SCAN optical spectrum in VASP, 4 runs (101 atoms): 1,481 to 4,219 s each on 16 vCPUs (AMD EPYC).", "r²SCAN response to a field in VASP (again, by damped steps, as the Born charges had missed their sum rule) (101 atoms): 4,065 s on 16 vCPUs (Intel Xeon)."]}